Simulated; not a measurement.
{"formula": "Zr6FeSe2", "space_group": "P-62m", "property": "Bader charges", "method": {"name": "r²SCAN, with Bader's analysis of the density", "program": "our DFT code", "known_error": "In our tests on over 100 crystals, our DFT code's and VASP's mean charges of an element differed by 0.01 e in the median, and by about 0.3 e at most, in perchlorates, where our DFT code's match a calculation with all the electrons."}, "notes": ["A Bader charge is not an oxidation state: in a salt it's usually smaller, and in an alloy it also counts how the atoms share the space.", "Our own script averages the atoms' charges, and gives any maximum of the density on a bond between two like atoms of a non-metal or metalloid to those atoms.", "Electrons between the atoms, as in an electride, count as an atom's unless the density has a maximum there.", "The remaining notes are on the crystal's structure and ground state.", "r²SCAN can give a metal moments that are too large, or that the real one lacks, and can choose the wrong order."], "caution": "The crystal's structure or ground state is in some doubt; see the notes after the results.", "structure": {"cell": {"a": 7.505, "c": 3.596}, "sites": [["Zr", "3f", 0.4165, 0, 0], ["Zr", "3g", 0.7537, 0, 0.5], ["Fe", "1a", 0, 0, 0], ["Se", "2d", "1/3", "2/3", 0.5]], "relaxed_in": "r²SCAN", "starting_structure": "a calculated one from the Alexandria database"}, "values": {"mean_charges_e": {"Zr": 0.86, "Fe": -1.89, "Se": -1.63}, "mean_basin_volumes_Å3": {"Zr": 17.7, "Fe": 20.7, "Se": 24.1}}, "ground_state": {"method": "r²SCAN", "program": "our DFT code", "energy_above_hull_meV_per_atom": 40, "magnetic_order": "ferromagnetic"}, "notes_on_the_results": {"notes": ["The remaining notes are on the crystal's structure and ground state.", "Another structure of this formula, one from the Materials Project in space group Pnnm, lies 29 meV per atom below the crystal.", "A distortion to a lower symmetry shifts atoms by up to 0.04 Å, which is averaged out in the structure that is given."]}, "run_times": {"this_property": ["Our DFT code, r²SCAN single point with Bader charges (18 atoms, 384 k-points, spin-polarised): 8.2 min on 16 vCPUs (Intel Xeon)."]}}